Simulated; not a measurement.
{"formula": "Ce3CuSnS7", "space_group": "P6_3", "property": "refractive index and optical absorption", "method": {"name": "r²SCAN by independent particles, moved to HSE06's gap, without excitons, local fields, phonons or spin–orbit coupling", "program": "dft", "known_error": "We have no test on magnets, and in our tests on 54 other crystals with direct gaps over 1.2 eV, it missed the refractive index measured below the gap by 3% on average."}, "notes": ["Spin–orbit coupling, which is left out, splits a partly filled f shell, and may change the gap and this spectrum markedly.", "The onsets share the error of HSE06's gap. We have no test on such magnets, and in our tests on 44 magnetic insulators of 3d metals HSE06 missed the measured gap by 0.7 eV on average.", "Coordinates of k are in the reciprocal axes of the conventional cell.", "The remaining notes are on the crystal's structure and ground state.", "r²SCAN leaves the 4f electron of trivalent Ce at the Fermi level, which can make an insulator a metal. A partly filled 4f shell has several states in r²SCAN, and a calculation can end in one that is up to 0.1 eV per atom above the lowest.", "r²SCAN can choose the wrong magnetic order, or give one to a crystal that really has none."], "caution": "Some of these results are doubtful; see the notes after them.", "structure": {"cell": {"a": 10.198, "c": 6.165}, "sites": [["Ce", "6c", 0.1392, 0.3579, 0], ["Cu", "2a", 0, 0, 0.0661], ["Sn", "2b", "1/3", "2/3", 0.4273], ["S", "2b", "1/3", "2/3", 0.8114], ["S", "6c", 0.089, 0.5713, 0.261], ["S", "6c", 0.0998, 0.2509, 0.5462]], "relaxed_in": "r²SCAN", "starting_structure": "a calculated one from the Materials Project"}, "values": {"refractive_index_at_long_wavelengths": 2.42, "electronic_permittivity": 5.85, "refractive_index_at_589_nm": 2.53, "refractive_index_at_589_nm_by_polarisation": {"across c": 2.55, "along c": 2.48}, "birefringence_at_long_wavelengths": 0.057, "birefringence_at_589_nm": 0.063, "abbe_number": 15, "onset_of_direct_absorption_at_1_per_μm_eV": 2.81, "onset_above_band_gap_eV": 0.04, "onset_of_direct_absorption_at_10_per_μm_eV": 4.06, "direct_absorption_at_589_nm_per_μm": 0, "efficiency_of_an_ideal_solar_cell_0.5_μm_thick_by_direct_absorption_percent": 5.7}, "ground_state": {"method": "r²SCAN", "program": "dft", "energy_above_hull_meV_per_atom": 0, "magnetic_order": "ferromagnetic", "kind_of_order_is_decided_in_this_method": false}, "notes_on_the_results": {"notes": ["Every transition is moved up by 1.94 eV, which makes the least direct gap 2.79 eV, as in HSE06. That is also its band gap, to within 0.02 eV.", "The transition across r²SCAN's least direct gap, at a point near k = (0, 0, 0.33), is weak: its Kane energy 2|p|²/m is 0.01 eV, as a mean over polarisations (0.02 across c and 0.00 along c). That is summed over the 4 transitions within about 0.03 eV of the lowest. The first transition at that point whose mean Kane energy is 1 eV or more lies 2.13 eV higher.", "The polarisations' onsets lie close together: their spread, from where one reaches 1 per μm to where all do, is 0.05 eV.", "Up to 10 eV, the mean ε₂, smoothed, has peaks of 0.67 at 3.0 eV, 5.2 at 4.9 eV and 9.2 at 8.5 eV.", "Sunlight (AM1.5G) offers 3.4 mA/cm² above the band gap of 2.77 eV, of which a film 500 nm thick on a mirror, with no reflection at its front, absorbs 2.5. With only the radiative loss of a perfect absorber with that gap, a film's efficiency would be 5.7%. That is as uncertain as the absorption near the edge.", "The shift exceeds the gap that it corrects, so the strength of the absorption near the edge is uncertain. Where that absorption is strong, the index is uncertain too, even at long wavelengths. In a magnet one shift for all transitions is crude, and those within an ion's own shell, which colour many such crystals, are missing. r²SCAN misplaces the f levels of Ce, so the transitions from or to them are unreliable.", "The remaining notes are on the crystal's structure and ground state.", "The magnetic order is undecided, since the lowest states are too close to rank with confidence.", "Beside the open 4f shell of trivalent Ce, the gap in r²SCAN usually opens at the 4f levels, and one of this size was typically a third of HSE06's in our tests."]}, "run_times": {"this_property": ["HSE06 single point with band energies (24 atoms, 16 k-points, bands at 5 k-points, spin-polarised): 69 min on 16 vCPUs (AMD EPYC).", "r²SCAN single point with independent-particle optics, 2 runs (24 atoms, 96 k-points, spin-polarised): 17 min (1 k-point for the optics, 107 empty bands) and 62 min (175 empty bands) on 16 vCPUs (AMD EPYC).", "Together these used 40 vCPU-hours."]}}